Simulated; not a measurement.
{"formula": "Ni3Pt", "space_group": "Pm-3m", "property": "lattice thermal conductivity", "of": {"temperature_K": 300}, "method": {"name": "harmonic phonons by finite displacements in r²SCAN", "program": "Our DFT code for the forces and phonopy 4.13 for the interpolation, with our own scripts for the force constants and sums", "known_error": "In our tests of r²SCAN, 11 of 136 crystals with a measured structure had an imaginary mode, and in 7 crystals whose lowest mode was at 20i to 73i cm⁻¹, VASP's lay within 9 cm⁻¹ of it."}, "notes": ["The electrons are smeared by 0.15 eV, which weakens any anomaly that comes from the Fermi surface.", "The k-points can move a metal's low modes far: in our tests a denser mesh raised one by half in one metal, and made a large imaginary one real in another.", "The spectrum is that of this magnetic state, and weak moments that the real metal lacks could hide an instability.", "The values leave out spin–orbit coupling.", "The remaining notes are on the crystal's structure and ground state.", "r²SCAN can give a metal moments that are too large, or that the real one lacks, and can choose the wrong order."], "caution": "Some of these results are doubtful; see the notes after them.", "structure": {"cell": {"a": 3.623}, "sites": [["Ni", "3c", 0, 0.5, 0.5], ["Pt", "1a", 0, 0, 0]], "relaxed_in": "r²SCAN", "starting_structure": "a calculated one from the Materials Project"}, "values": {"conductivity_W_per_m_K": null}, "ground_state": {"method": "r²SCAN", "program": "our DFT code", "energy_above_hull_meV_per_atom": 0, "magnetic_order": "ferromagnetic"}, "notes_on_the_results": {"notes": ["No conductivity was calculated, since the Boltzmann equation needs every phonon to be real.", "There are imaginary modes at 1 of the 4 wavevectors that were calculated. The lowest calculated mode is 119i cm⁻¹ at M. It has 100% of its kinetic energy on Pt. Pt moves furthest. So in r²SCAN the crystal would distort at 0 K, but that functional can invent such a mode in a magnetic metal. In our test it gave a stable ferromagnet (hcp Co) a mode of about 250i cm⁻¹ in two codes, where PBEsol has a real one at 266 cm⁻¹."]}, "run_times": {"this_property": ["Our DFT code, r²SCAN single point (4 atoms, 3,456 k-points, spin-polarised): 27 s on 4 vCPUs (AMD EPYC).", "Our DFT code, r²SCAN single point, 6 runs (spin-polarised): from 4.7 min (8 atoms, 12×12×12 k-mesh) to 10 min (8 atoms, 1,728 k-points) on 16 vCPUs, summing to 40 min.", "phonopy, phonon spectrum and thermal properties from given force constants (4 atoms): 2 s on 4 vCPUs (AMD EPYC).", "phonopy, phonon density of states from given force constants (4 atoms): 2 s on 4 vCPUs (AMD EPYC).", "Together these used 11 vCPU-hours."]}}